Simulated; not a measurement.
{"formula": "MgGa2Se2S2", "space_group": "R-3m", "property": "lattice thermal conductivity", "of": {"temperature_K": 300}, "method": {"name": "the phonons' Boltzmann equation with three-phonon, four-phonon and isotope scattering, and wave-like tunnelling between branches, on forces from r²SCAN+rVV10", "program": "The DFT code, phono3py 4.13 and FourPhonon 1.3, with our own scripts for the force constants", "known_error": "In our test of r²SCAN+rVV10 near 300 K on 14 crystals of layers or chains, and none of molecules, it was typically a factor of 1.4 from the measured value, and mostly too high."}, "notes": ["The conductivity is a mean over directions, for the perfect lattice as it is at 0 K, whether or not that survives to this temperature.", "The force constants were fitted to the forces in 114 randomly displaced supercells, with Born charges found by perturbation theory with r²SCAN.", "Across weak bonds the value is the least sure: in three layered crystals, other random supercells moved it by 11 to 24%, and the ratio of the best direction to the worst by up to 37%.", "The strongest bonds set the cubic forces' share, which says little of a loosely held atom.", "The carriers' medians are weighted by the heat that each mode carries, and that of the free path needn't be the product of the other two. These medians follow whichever modes still carry the heat, so more scattering can raise them.", "The carriers' speed along a direction is only its part that way, and the figures that name no direction are of the mean.", "Branches are counted from the lowest at each wavevector.", "The phonons' mesh has 1,521 wavevectors, and a listed mode's share of the heat is that of all its equivalent wavevectors together. The modes nearest Γ also stand for the longer waves that the mesh misses, so their shares, and those of the lowest frequencies, depend on the mesh.", "Tunnelling between branches is in the conductivity, and is left out of the shares of the heat and of the medians.", "The grains' walls are taken to scatter every phonon. The values by axis within one grain include tunnelling.", "The crystal is taken as perfectly ordered, and any mixing of its elements on one kind of site, as in a solid solution, would usually lower the conductivity, and greatly if their masses differ widely.", "Wavevectors q are in the reciprocal axes of the conventional cell.", "The remaining notes are on the crystal's structure and ground state.", "The gap in r²SCAN+rVV10 is typically 20 to 30% too narrow, by our tests."], "caution": "Some of these results are doubtful; see the notes after them.", "values": {"conductivity_W_per_m_K": 13, "conductivity_by_axis_W_per_m_K": {"a": 19, "b": 19, "c": 2.4}, "isotopically_pure_conductivity_W_per_m_K": 14, "conductivity_in_100_nm_grains_W_per_m_K": 7.2, "conductivity_by_axis_within_one_100_nm_grain_W_per_m_K": {"a": 10, "b": 10, "c": 0.8}, "frequency_below_which_heat_is_carried_in_100_nm_grains_cm-1": {"50%": 76, "90%": 135}, "percent_of_heat_by_the_lowest_three_branches_in_100_nm_grains": 51, "lattice_thermal_diffusivity_mm2_per_s": 7.9, "isochoric_heat_capacity_MJ_per_m3_K": 1.68, "heat_carriers": {"median_free_path_nm": 75, "median_speed_km_per_s": 2.4, "median_lifetime_ps": 30, "percent_of_heat_capacity_that_carries_half_the_heat": 2.2}, "heat_carriers_along_the_best_direction": {"median_speed_km_per_s": 2.0, "median_lifetime_ps": 29, "percent_of_heat_capacity_that_carries_half_the_heat": 1.7}, "heat_carriers_along_the_worst_direction": {"median_speed_km_per_s": 1.7, "median_lifetime_ps": 100, "percent_of_heat_capacity_that_carries_half_the_heat": 0.06}, "frequency_below_which_heat_is_carried_cm-1": {"50%": 63, "90%": 108}, "percent_of_heat_by_frequency_cm-1": {"0 to 20": 6, "20 to 40": 18, "40 to 60": 23, "60 to 80": 25, "80 to 100": 15, "100 to 120": 5, "120 to 140": 3, "over 140": 4}, "percent_of_heat_by_branch": {"1": 17, "2": 21, "3": 21, "4": 16, "5": 7, "6": 5, "7 to 21": 12}, "modes_that_carry_the_most_heat": [{"branch": 3, "at": "q = (1/13, 0, 0)", "equivalent_wavevectors": 6, "frequency_cm-1": 39, "speed_km_per_s": 4.8, "lifetime_ps": 69, "percent_of_heat": 2.7}, {"branch": 3, "at": "q = (1/13, 0, 1/3)", "equivalent_wavevectors": 6, "frequency_cm-1": 39, "speed_km_per_s": 4.7, "lifetime_ps": 64, "percent_of_heat": 2.2}, {"branch": 3, "at": "q = (0, 1/13, 1/3)", "equivalent_wavevectors": 6, "frequency_cm-1": 40, "speed_km_per_s": 4.7, "lifetime_ps": 65, "percent_of_heat": 2.2}, {"branch": 4, "at": "q = (1/13, 1/13, 1/3)", "equivalent_wavevectors": 12, "frequency_cm-1": 65, "speed_km_per_s": 3.7, "lifetime_ps": 53, "percent_of_heat": 1.6}, {"branch": 1, "at": "q = (1/13, 0, 0)", "equivalent_wavevectors": 6, "frequency_cm-1": 15, "speed_km_per_s": 2.3, "lifetime_ps": 130, "percent_of_heat": 1.4}, {"branch": 3, "at": "q = (0, 1/13, 2/3)", "equivalent_wavevectors": 6, "frequency_cm-1": 41, "speed_km_per_s": 4.4, "lifetime_ps": 59, "percent_of_heat": 1.4}, {"branch": 3, "at": "q = (1/13, 0, 2/3)", "equivalent_wavevectors": 6, "frequency_cm-1": 40, "speed_km_per_s": 4.6, "lifetime_ps": 53, "percent_of_heat": 1.3}, {"branch": 3, "at": "q = (0, 0, 1/3)", "equivalent_wavevectors": 2, "frequency_cm-1": 10, "speed_km_per_s": 3.4, "lifetime_ps": 680, "percent_of_heat": 1.3}], "heat_capacity_weighted_anharmonic_linewidth_percent_of_frequency": 1.2, "cubic_forces_at_classical_thermal_displacements_percent_of_harmonic": 18, "four_phonon_percent_of_heat_carrying_phonons_scattering": 8, "tunnelling_percent_of_conductivity": 1}, "structure": {"cell": {"a": 3.806, "c": 37.604}, "sites": [["Mg", "3a", 0, 0, 0], ["Ga", "6c", 0, 0, 0.2401], ["Se", "6c", 0, 0, 0.1227], ["S", "6c", 0, 0, 0.2982]], "relaxed_in": "r²SCAN+rVV10", "starting_structure": "a calculated one, made by putting other elements into a structure from the Materials Project or the Crystallography Open Database and relaxing it with the learned potential PET-OMat"}, "ground_state": {"method": "r²SCAN+rVV10", "program": "dft", "energy_above_hull_meV_per_atom": 0, "magnetic_order": "none"}, "notes_on_the_results": {"notes": ["The conductivity would be 10% higher without four-phonon scattering, and 8% lower in the relaxation-time approximation.", "Our own correction for the longest sound waves, which phono3py's mesh samples poorly, gives 7% of the conductivity.", "By the fitted force constants, the lowest optical mode at Γ is 38 cm⁻¹, moving the atoms mostly perpendicular to c, with 51% of its kinetic energy on Se and 48% on Ga; and the lowest mode of the waves that double the cell, at q = (0, 0, 3/2), is 17 cm⁻¹, moving the atoms mostly perpendicular to c, with 39% of its kinetic energy on Se, 35% on Ga and 18% on S. Under 40 cm⁻¹ the fit can be off by tens of cm⁻¹, and can hide a weak instability. A mode can be low because its atoms are heavy, so these shares needn't show which atom is held most loosely.", "A separate calculation of its harmonic spectrum, by frozen waves, found no imaginary mode at its own wavevectors."]}, "run_times": {"this_property": ["Drawing of randomly displaced supercells: 1 s on 4 vCPUs (AMD EPYC).", "r²SCAN+rVV10 single point, 104 runs: from 6 s (21 atoms, 20 k-points) to 16 s (28 atoms, 20 k-points) on 16 vCPUs, summing to 18 min.", "r²SCAN+rVV10 single point, 14 runs (21 atoms, 18 k-points): 15 to 20 s each on 4 vCPUs (AMD EPYC), summing to 4.1 min.", "r²SCAN DFPT permittivity and Born charges with their ground state (7 atoms, 98 k-points, further k-points of its own for the field's response): 13 s on 16 vCPUs (AMD EPYC).", "phono3py and FourPhonon, phonon Boltzmann transport with three-phonon scattering and randomly sampled four-phonon processes, after a fit of force constants to given forces (7 atoms, 1,521 three-phonon q-points): 5.4 min on 16 vCPUs (AMD EPYC).", "Together these used 6.6 vCPU-hours."]}}